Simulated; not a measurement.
{"material": "amorphous SiO₂/largely crystalline HfO₂ with an oxide layer of 75% Sc and 25% Be", "family": "dipole layers between amorphous silica and largely crystalline hafnia", "design": {"dopant": "Be", "codopant": "Sc", "share": 75}, "added_cations_1e14_per_cm2": {"Be": 1.81, "Sc": 5.44}, "method": "Learned potentials made this structure. NEP89 quenched the two films, and PET-MAD relaxed them, and then, with every mass set to 25 u, melted the middle of the stack at 5000 K, held it at 3200 K for 4.5 ps, cooled it to 1400 K in 9 ps and then to 100 K, and relaxed it. r²SCAN at 500 eV (PAW, Γ point, dipole correction) then relaxed it for up to 12 steps, towards 0.12 eV/Å. Atoms tagged 0 stayed where the potentials put them, and those tagged 2 moved as one body. The undoped stacks' and crystalline oxides' values were calculated beforehand in the DFT code, with the same PAW files. A threshold shift is the vacuum step of a blank, which is the same stack with a layer of HfO₂, less this stack's.", "check_against_measurements": "This method missed its check: for six elements, differences between mean shifts were 0.32 V off, where 0.25 was allowed and predicting no change gives 0.44. That supports a large change's direction, and not its size. The other quantities are unchecked. No measured shift was compared for Be. Measured with Sc alone, in other stacks: −0.05 V for a whole film of its oxide, with fixed charge taken out (Adachi et al., ECS Transactions 11(4), 157, 2007).", "limits": "There is no silicon channel, gate metal or fixed charge, and the layer was put at the interface by hand. The potentials have no explicit long-range electrostatics. PET-MAD's energies favour large dipoles more than r²SCAN's do, so it probably exaggerates differences between layers. The slab's free faces can set its gap. The melt's height is fixed by an assumed volume for each oxide, which the added thickness mostly repeats.", "note": "This is one small glass. Its step scatters from glass to glass by 0.6 to 1.2 V, depending on the layer, so only the mean of many is a prediction. A state's shares are as the DFT code divides it among the atoms, and another division would give other shares.", "zero_of_the_shifts": "The blank only adds HfO₂ to HfO₂, which should shift nothing, yet its vacuum step lies 0.26 ± 0.05 V from that of the stack with no layer, for an unknown cause. So the zero of these shifts is unsure by about that much, and those from the blank were mostly more negative than the measured ones. This layer's mean shift is negative from the blank and positive from the stack with no layer, so the calculation doesn't show which way it moves a threshold.", "threshold_shift_of_all_cells_V": {"mean": -0.103, "standard_error": 0.061, "cells": 128, "mean_from_the_stack_with_no_layer": 0.162}, "r2SCAN": {"vacuum_step_hafnia_less_silica_eV": -1.483, "slab_gap_eV": 4.328, "highest_filled_state_shares": {"Si": 0.0, "O": 0.93, "Hf": 0.02, "Sc": 0.04, "Be": 0.0}, "lowest_empty_state_shares": {"Si": 0.0, "O": 0.38, "Hf": 0.55, "Sc": 0.07, "Be": 0.0}, "threshold_shift_V": -0.599, "largest_force_left_eV_per_angstrom": 0.09, "dopants": {"Be": {"effective_coordination_number": 2.75, "oxygen_bond_angstrom": 1.53, "share_of_its_oxygens_on_Si": 0.83, "share_of_its_oxygens_on_Hf": 0.17}, "Sc": {"effective_coordination_number": 4.96, "oxygen_bond_angstrom": 2.092, "share_of_its_oxygens_on_Si": 0.48, "share_of_its_oxygens_on_Hf": 0.74}}, "Si_O_Si_bridges": 40, "oxygens_on_one_Si": 16, "O_O_bonds": 0}, "structure_from_the_learned_potentials": {"cell_angstrom": [10.5, 10.5, 28.0], "elements": "Si Si Si O O Si O Si O O O O O Si O Si O Si O O O Si O O Si O O O O O Si Si Si O Si Si O Si O O O O Si O Si O O O O O Si Si O O O Si Si O O O Si O O Si O O O O O O O O Hf O O O Hf O O O O O O O O O O O Hf Hf O O O O Hf O Hf Hf Hf Hf Hf O O O O Hf O Hf O Hf Hf O O O O Hf O O Hf O Hf Hf Hf O O Hf Hf O Hf Hf O O O O Hf O O O O O O O O O Sc O O Sc Sc O O O O Sc Sc Be O Sc O Be O O O", "tags": "1000001001111010101000100000111111001100000110100011111111101111011010001222122122122221111112211121212112121222112111222112211122122121112212211111111111111111111", "positions_angstrom": [[4.432, 6.098, 11.65], [4.351, 6.326, 8.635], [2.448, 8.462, 7.786], [2.838, 4.144, 5.946], [7.627, 9.33, 5.088], [5.653, 1.527, 7.535], [5.225, 0.669, 8.806], [7.677, 0.293, 5.782], [6.146, 0.677, 6.216], [2.839, 9.196, 12.864], [10.052, 7.743, 12.447], [3.832, 6.264, 10.154], [4.737, 7.575, 12.202], [7.079, 5.138, 5.888], [8.464, 9.758, 11.754], [1.261, 4.443, 6.196], [1.978, 3.798, 10.141], [0.442, 7.311, 6.136], [4.24, 9.725, 10.735], [1.574, 8.473, 6.402], [0.241, 3.421, 5.394], [9.214, 2.897, 5.711], [8.593, 5.18, 11.917], [8.537, 1.519, 5.052], [8.112, 7.9, 5.718], [5.745, 7.101, 8.476], [7.882, 7.853, 7.339], [10.353, 6.924, 7.587], [9.885, 3.704, 10.032], [2.591, 2.308, 12.174], [0.137, 7.486, 9.116], [9.451, 10.081, 10.441], [7.46, 6.129, 11.298], [0.436, 6.065, 9.882], [7.291, 6.694, 8.328], [4.309, 4.074, 6.624], [5.294, 9.717, 17.033], [8.598, 8.411, 12.674], [3.362, 9.729, 8.134], [4.557, 2.524, 6.937], [8.149, 4.062, 5.327], [8.451, 0.153, 7.2], [8.473, 1.536, 8.069], [9.583, 8.619, 9.665], [3.87, 0.091, 9.424], [7.405, 5.312, 7.48], [1.495, 8.352, 9.081], [3.285, 7.091, 7.7], [7.002, 2.208, 8.138], [9.685, 7.836, 5.284], [4.36, 9.16, 12.253], [8.855, 3.669, 11.324], [7.912, 6.457, 9.779], [3.521, 5.229, 12.614], [7.394, 3.134, 10.981], [8.093, 1.139, 16.646], [3.111, 2.733, 10.656], [8.917, 0.846, 9.515], [5.29, 9.927, 13.306], [4.376, 4.826, 8.059], [2.468, 8.486, 14.259], [5.968, 5.376, 11.326], [2.004, 6.923, 14.096], [0.696, 4.508, 9.425], [0.984, 4.418, 7.815], [2.91, 1.352, 9.788], [4.609, 3.224, 10.667], [9.368, 2.627, 7.309], [0.05, 9.567, 17.105], [7.318, 6.586, 5.154], [1.026, 5.926, 5.558], [5.529, 4.662, 5.699], [0.985, 10.021, 18.808], [3.799, 6.417, 21.126], [6.286, 1.171, 22.885], [3.799, 9.917, 21.128], [6.478, 3.004, 18.849], [6.328, 6.418, 20.928], [1.081, 6.413, 20.949], [7.656, 4.763, 18.795], [6.285, 4.668, 22.882], [3.487, 1.163, 22.946], [7.647, 8.152, 19.006], [8.726, 8.165, 22.948], [1.041, 4.664, 22.905], [6.286, 8.174, 22.878], [9.055, 2.91, 21.134], [3.74, 4.048, 15.588], [6.363, 9.833, 18.734], [0.903, 0.463, 15.785], [2.648, 6.537, 17.591], [2.319, 4.2, 18.596], [7.948, 4.039, 15.744], [6.328, 9.924, 20.924], [2.338, 6.414, 22.529], [4.908, 2.199, 14.068], [1.081, 6.272, 18.793], [9.017, 4.836, 17.283], [10.173, 1.162, 21.428], [5.954, 3.442, 15.233], [7.579, 9.915, 22.513], [9.616, 5.593, 14.76], [1.082, 9.915, 20.948], [5.447, 3.381, 17.202], [10.285, 6.498, 17.316], [2.337, 2.913, 22.528], [7.362, 7.429, 12.21], [10.17, 4.662, 21.431], [7.953, 10.196, 17.46], [7.579, 6.415, 22.515], [2.338, 9.914, 22.529], [9.055, 9.913, 21.132], [5.59, 1.174, 19.232], [5.121, 8.157, 19.209], [6.33, 2.913, 20.926], [0.815, 2.857, 18.566], [10.307, 4.65, 19.21], [9.473, 1.23, 15.801], [7.578, 2.911, 22.514], [3.486, 8.164, 22.945], [4.917, 4.667, 21.409], [3.886, 4.792, 17.478], [6.507, 6.468, 18.737], [1.083, 2.908, 20.946], [3.801, 2.916, 21.13], [3.959, 8.19, 17.346], [2.932, 2.68, 14.238], [0.068, 3.561, 16.79], [4.916, 8.168, 21.407], [4.918, 1.167, 21.408], [8.478, 8.209, 14.33], [1.042, 8.166, 22.906], [8.725, 4.661, 22.946], [7.802, 6.603, 16.902], [10.171, 8.165, 21.431], [10.393, 1.203, 19.39], [5.102, 4.733, 19.282], [0.046, 8.13, 19.284], [1.042, 1.166, 22.906], [8.728, 1.161, 22.947], [1.581, 1.217, 17.565], [9.056, 6.414, 21.136], [3.485, 4.666, 22.944], [1.055, 9.169, 14.742], [9.086, 8.236, 17.629], [3.608, 8.649, 15.383], [5.147, 6.427, 17.217], [10.45, 7.335, 14.286], [4.975, 0.246, 15.062], [2.674, 9.174, 18.426], [6.129, 5.144, 14.27], [8.064, 2.268, 17.861], [1.519, 4.266, 14.061], [0.661, 1.631, 12.196], [7.635, 6.156, 14.867], [2.38, 5.481, 13.607], [9.646, 2.93, 12.549], [10.192, 3.601, 14.633], [6.765, 1.369, 15.698], [5.994, 3.671, 10.963], [0.892, 1.789, 14.196], [0.314, 0.127, 11.096], [2.979, 0.922, 15.269]]}, "structure_after_r2SCAN": {"cell_angstrom": [10.5, 10.5, 28.0], "elements": "Si Si Si O O Si O Si O O O O O Si O Si O Si O O O Si O O Si O O O O O Si Si Si O Si Si O Si O O O O Si O Si O O O O O Si Si O O O Si Si O O O Si O O Si O O O O O O O O Hf O O O Hf O O O O O O O O O O O Hf Hf O O O O Hf O Hf Hf Hf Hf Hf O O O O Hf O Hf O Hf Hf O O O O Hf O O Hf O Hf Hf Hf O O Hf Hf O Hf Hf O O O O Hf O O O O O O O O O Sc O O Sc Sc O O O O Sc Sc Be O Sc O Be O O O", "tags": "1000001001111010101000100000111111001100000110100011111111101111011010001222122122122221111112211121212112121222112111222112211122122121112212211111111111111111111", "positions_angstrom": [[4.502, 6.155, 11.637], [4.351, 6.326, 8.635], [2.448, 8.462, 7.786], [2.838, 4.144, 5.946], [7.627, 9.33, 5.088], [5.653, 1.527, 7.535], [5.267, 0.645, 8.786], [7.677, 0.293, 5.782], [6.146, 0.677, 6.216], [2.902, 9.224, 12.676], [10.188, 7.806, 12.535], [3.851, 6.297, 10.158], [4.88, 7.631, 12.148], [7.079, 5.138, 5.888], [8.509, 9.754, 11.728], [1.261, 4.443, 6.196], [2.031, 3.844, 10.081], [0.442, 7.311, 6.136], [4.312, 9.714, 10.633], [1.574, 8.473, 6.402], [0.241, 3.421, 5.394], [9.214, 2.897, 5.711], [8.655, 5.175, 11.839], [8.537, 1.519, 5.052], [8.112, 7.9, 5.718], [5.745, 7.101, 8.476], [7.882, 7.853, 7.339], [10.353, 6.924, 7.587], [9.985, 3.634, 10.039], [2.68, 2.378, 12.031], [0.144, 7.492, 9.112], [9.49, 10.104, 10.43], [7.525, 6.174, 11.313], [0.409, 6.063, 9.877], [7.291, 6.694, 8.328], [4.309, 4.074, 6.624], [5.325, 10.072, 16.771], [8.75, 8.487, 12.722], [3.362, 9.729, 8.134], [4.557, 2.524, 6.937], [8.149, 4.062, 5.327], [8.451, 0.153, 7.2], [8.473, 1.536, 8.069], [9.618, 8.649, 9.651], [3.895, 0.102, 9.378], [7.405, 5.312, 7.48], [1.513, 8.333, 9.087], [3.285, 7.091, 7.7], [7.002, 2.208, 8.138], [9.685, 7.836, 5.284], [4.447, 9.206, 12.154], [8.843, 3.668, 11.236], [7.923, 6.562, 9.794], [3.564, 5.295, 12.585], [7.405, 3.194, 10.783], [8.136, 1.475, 16.346], [3.191, 2.785, 10.528], [8.942, 0.868, 9.51], [5.37, 10.057, 13.137], [4.376, 4.826, 8.059], [2.531, 8.629, 14.111], [6.025, 5.433, 11.273], [2.086, 7.054, 14.077], [0.723, 4.529, 9.408], [0.984, 4.418, 7.815], [2.95, 1.389, 9.696], [4.67, 3.298, 10.493], [9.368, 2.627, 7.309], [0.041, 9.931, 16.837], [7.318, 6.586, 5.154], [1.026, 5.926, 5.558], [5.529, 4.662, 5.699], [0.99, 10.38, 18.526], [3.843, 6.792, 20.826], [6.331, 1.545, 22.585], [3.844, 10.291, 20.827], [6.535, 3.356, 18.557], [6.373, 6.792, 20.628], [1.126, 6.788, 20.649], [7.702, 5.102, 18.477], [6.33, 5.043, 22.582], [3.531, 1.538, 22.646], [7.681, 8.515, 18.702], [8.77, 8.54, 22.648], [1.085, 5.038, 22.605], [6.33, 8.548, 22.578], [9.1, 3.285, 20.834], [3.723, 4.334, 15.347], [6.406, 10.205, 18.443], [0.984, 0.708, 15.516], [2.698, 6.89, 17.362], [2.353, 4.535, 18.297], [7.873, 4.302, 15.559], [6.372, 10.299, 20.624], [2.382, 6.789, 22.228], [4.916, 2.444, 13.827], [1.08, 6.678, 18.479], [9.075, 5.203, 16.941], [10.218, 1.536, 21.128], [5.939, 3.698, 15.004], [7.623, 10.29, 22.213], [9.572, 5.725, 14.685], [1.127, 10.29, 20.648], [5.424, 3.666, 16.961], [10.38, 6.921, 16.888], [2.382, 3.287, 22.228], [7.536, 7.381, 12.375], [10.215, 5.036, 21.131], [7.977, 10.52, 17.127], [7.623, 6.789, 22.215], [2.382, 10.289, 22.229], [9.1, 10.288, 20.832], [5.62, 1.533, 18.953], [5.163, 8.53, 18.93], [6.375, 3.288, 20.626], [0.859, 3.208, 18.28], [10.341, 5.06, 18.877], [9.518, 1.601, 15.494], [7.623, 3.286, 22.214], [3.53, 8.539, 22.645], [4.962, 5.041, 21.109], [3.919, 5.134, 17.21], [6.562, 6.804, 18.441], [1.127, 3.283, 20.646], [3.846, 3.29, 20.83], [4.008, 8.527, 17.126], [2.947, 2.918, 14.021], [0.072, 3.86, 16.53], [4.96, 8.543, 21.107], [4.963, 1.541, 21.108], [8.618, 8.438, 14.374], [1.086, 8.54, 22.606], [8.769, 5.036, 22.646], [7.824, 6.935, 16.644], [10.216, 8.539, 21.13], [10.412, 1.571, 19.1], [5.148, 5.102, 18.991], [0.049, 8.483, 18.977], [1.087, 1.541, 22.605], [8.773, 1.536, 22.647], [1.6, 1.561, 17.284], [9.1, 6.788, 20.836], [3.529, 5.04, 22.643], [1.159, 9.348, 14.616], [9.047, 8.618, 17.258], [3.722, 8.878, 15.155], [5.19, 6.763, 16.935], [10.564, 7.417, 14.433], [5.022, 0.506, 14.826], [2.677, 9.541, 18.128], [6.086, 5.402, 14.036], [8.086, 2.542, 17.604], [1.454, 4.439, 13.848], [0.691, 1.841, 11.929], [7.597, 6.407, 14.619], [2.396, 5.626, 13.533], [9.534, 2.89, 12.479], [10.144, 3.68, 14.448], [6.806, 1.682, 15.407], [6.03, 3.765, 10.821], [0.952, 1.98, 13.927], [0.348, 0.179, 11.079], [3.03, 1.15, 15.055]]}, "run_times": ["melt and quench of 2 cells with the learned potential PET-MAD, 64 runs (163 atoms): 2,626 to 5,977 s each on 4 vCPUs (AMD EPYC, Intel Xeon).", "r²SCAN relaxation, 128 runs (163 atoms): 97 to 1,027 s each on 16 vCPUs (AMD EPYC, Intel Xeon).", "HSE06 single point, 4 runs (163 atoms): 608 to 987 s each on 16 vCPUs (AMD EPYC, Intel Xeon)."]}